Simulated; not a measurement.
{"formula": "ZnInPS", "space_group": "R3m", "property": "point defect", "of": {"defect": "Mg on In's site"}, "method": {"name": "HSE06 supercell at one k-point, with the atoms held where r²SCAN left them after a search in PBEsol, and corrected for its size", "program": "VASP 6.6.1, with our DFT code for the band gap and the permittivities, and pydefect 0.10.1 for the correction"}, "notes": ["Charges from +1 to −1 were calculated, in a supercell of 48 atoms whose images lie 10.6 Å apart. There, at one mean-value k-point, away from Γ, VASP relaxed ten defect structures with PBEsol, and then, with r²SCAN, the best at each charge that the defect held. A relaxation stops, often at its first step in the second functional, once it is predicted to gain under 4 meV more in the first or 8 meV in the second, and that gain is counted. One that runs out of steps may have up to 50 meV left. The size correction (after Kumagai and Oba) uses a static permittivity of 10.3 to 11.5 by axis.", "Only the nearest neighbours are listed, so longer bonds may be left out.", "The remaining notes are on the crystal's structure and ground state.", "The gap in r²SCAN is typically 20 to 30% too narrow, by our tests."], "caution": "Some of these results are doubtful; see the notes after them.", "structure": {"cell": {"a": 4.033, "c": 19.538}, "sites": [["Zn", "3a", 0, 0, 0], ["In", "3a", 0, 0, 0.4977], ["P", "3a", 0, 0, 0.1196], ["S", "3a", 0, 0, 0.6279]], "relaxed_in": "r²SCAN", "starting_structure": "a calculated one from the Alexandria database"}, "values": {"host_band_gap_eV": 1.69, "stable_charges": [0, -1], "transition_levels": [{"charges": "0/-1", "above_valence_band_eV": null, "below_conduction_band_eV": null}]}, "ground_state": {"method": "r²SCAN", "program": "our DFT code", "energy_above_hull_meV_per_atom": 67, "magnetic_order": "none"}, "notes_on_the_results": {"notes": ["VASP then ran HSE06 on two of the defect's structures and on the perfect cell, with the atoms held. Those are the states that were stable in r²SCAN or might become so, and the hybrid hasn't tested any other charge. The valence-band top is the perfect cell's highest level, moved by r²SCAN's step from its k-point to the true top, and the gap of 1.7 eV is HSE06's by our DFT code.", "A carrier is widely spread in the hybrid. In so small a cell its exchange with itself and the size correction then make its level too deep, so that isn't settled. In our tests such acceptors came out 0.15 to 0.35 eV deeper than measured.", "As the Fermi level rises through the gap, the defect's charge goes from 0 to −1. (0/−1) isn't settled, and came out 0.12 eV above the valence-band top and 1.58 eV below the conduction-band bottom. No positive state was found to be stable in the gap.", "Counting from the valence-band top, the study from r²SCAN's energies, in the same gap, has (0/−1) shallow, about 0.054 eV from the valence-band top by a hydrogen-like model.", "At a charge of −1, it has 1 S at 2.43 Å and 3 P at 2.47 Å, where In had 3 P at 2.49 Å and 1 S at 2.54 Å. At a charge of 0, with one unpaired electron and 53% of the atoms' spin on five P, it has 1 S at 2.40 Å and 3 P at 2.44 to 2.48 Å, where In had 3 P at 2.49 Å and 1 S at 2.54 Å, and lies 0.3 Å off the site.", "At a charge of 0 a carrier has a wide orbital, which in so small a cell gains up to 0.12 eV too much by exchange with itself, so it may be bound that much less."], "on_the_method": {"known_error": "Only two deep acceptors' levels were checked, which were 0.06 and 0.13 eV deeper than measured."}}, "run_times": {"this_property": ["Our DFT code, r²SCAN single point (4 atoms, 108 k-points): 3 s on 4 vCPUs (AMD EPYC).", "Our DFT code, HSE06 single point (4 atoms, 196 k-points): 11 s on 16 vCPUs (AMD EPYC).", "Our DFT code, r²SCAN single point with band energies (4 atoms, 196 k-points, bands at 4 k-points): 3 s on 4 vCPUs (AMD EPYC).", "Our DFT code, r²SCAN DFPT Γ-point phonons, permittivity and Born charges with their ground state (4 atoms, 256 k-points, 864-point k-mesh for the density and further k-points of its own for the field's response): 21 s on 16 vCPUs (AMD EPYC).", "pydefect, finite-size charge corrections, 10 runs: 2 to 3 s each on 4 vCPUs (AMD EPYC), summing to 27 s.", "Its runs, timed or not, include those on the perfect crystal, and the semilocal search for the defect's structures."]}}